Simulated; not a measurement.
{"formula": "TaNb3Mn4", "space_group": "P4/mmm", "property": "electric field gradients and quadrupole couplings", "method": {"name": "r²SCAN", "program": "dft", "known_error": "In our tests on 74 crystals, 83 quadrupole couplings of various elements lay typically 10% from the measured ones, and within 25% four times in five, though small ones can be far off."}, "notes": ["Spin–orbit coupling is left out, which can move the gradients at and beside Ta. In our tests it moved some heavy elements' by next to nothing, and Bi's in Bi₂Se₃ by over half."], "caution": "Some of these results are doubtful; see the notes after them.", "structure": {"cell": {"a": 3.05, "c": 12.197}, "sites": [["Ta", "1a", 0, 0, 0], ["Nb", "1b", 0, 0, 0.5], ["Nb", "2g", 0, 0, 0.2499], ["Mn", "2h", 0.5, 0.5, 0.1246], ["Mn", "2h", 0.5, 0.5, 0.3749]], "relaxed_in": "r²SCAN", "starting_structure": "a calculated one from the Alexandria database"}, "values": {"sites": null}, "ground_state": {"method": "r²SCAN", "program": "dft", "energy_above_hull_meV_per_atom": 37, "magnetic_order": "none"}, "notes_on_the_results": {"notes": ["The gradients are for atoms at rest. Vzz is the tensor's principal value of largest size, in 10²¹ V/m², and η its asymmetry. C_Q is the size of eQVzz/h, for ⁹³Nb, which has spin 9/2 and Q = −320 mb (Stone, IAEA, INDC(NDS)-0833, 2021). A site's number counts its element's sites in the structure's order. None is given as a value, since a gradient at Nb didn't settle.", "The gradient at Nb1 didn't settle, since its Vzz of about 0.00 changes by 0.06 on a coarser mesh of k-points.", "The gradient at Nb2 didn't settle, since its Vzz of about −0.10 changes by 0.05 on a coarser mesh of k-points.", "Vzz at other sites: Ta +0.45, Mn1 +0.02, Mn2 −0.03.", "At another element's site that isn't called unsure, a coarser mesh of k-points may change the gradient by up to a quarter, or by 0.04 × 10²¹ V/m² where it is small."]}, "run_times": {"this_property": ["r²SCAN single point with electric field gradients (8 atoms, 3,528 k-points): 17 s on 16 vCPUs (AMD EPYC).", "r²SCAN single point with electric field gradients (8 atoms, 1,734 k-points): 35 s on 4 vCPUs (AMD EPYC).", "Together these used 6.9 vCPU-minutes."]}}